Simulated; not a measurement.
{"formula": "Rb2HoGaI6", "space_group": "R-3", "property": "relaxed structure and formation energy", "method": {"name": "r²SCAN+rVV10", "program": "our DFT code"}, "notes": ["A learned potential took the relaxation's first steps, and DFT finished it. No distortion of lower symmetry was looked for, except any that an order of spins or orbitals brings, so the crystal may be unstable against one.", "The values with spin–orbit coupling rest on a further run, with no atom moved. All the others leave it out. In our tests on six compounds, our DFT code and VASP differed by 0.01 eV per atom on average in the coupling's effect on the formation energy.", "The hull is built from a list of measured and predicted phases of these elements, in the same method. Most of those were relaxed by a learned potential and then loosely by DFT, which in a few left the potential's cell as it was.", "Our list of phases has no other structure of this formula, so none was compared.", "Ho is calculated as trivalent, with its 4f electrons held in the core, so their moment and levels are left out. Its PAW file is pslibrary's, regenerated with an added f projector that was set by agreement with VASP.", "Holding 4f in the core leaves false steps in formation energy from one lanthanide to the next. The energy above the hull mostly cancels these steps. A frozen 4f shell overstates the lanthanides' contraction. In our r²SCAN tests against measured cells, insulators' volumes were typically 2% too large with Pr or Nd and 1 to 2% too small with Dy to Tm, against 0.5% too large with Y, La or Lu.", "The gap in r²SCAN+rVV10 is usually too narrow, but the 4f levels that are left out, above all Pr's and Tb's, can really lie inside a wide gap, and make the real one narrower still.", "With spin–orbit coupling a gap in r²SCAN+rVV10 is usually too narrow, so it needn't be nearer the real one than the gap without.", "Its values with spin–orbit coupling are our DFT code's without it, plus the changes that VASP finds in r²SCAN, since our DFT code can't add it with our PAW files that hold 4f electrons in the core."], "caution": "Some of these results are doubtful; see the notes after them.", "values": {"formation_energy_eV_per_atom": -1.378, "energy_above_hull_meV_per_atom": 57, "band_gap_eV": 2.89, "gap_is_direct": true, "least_direct_gap_eV": 2.89, "density_g_per_cm3": 4.47, "volume_Å3_per_atom": 43.34, "magnetic_order_without_4f_moments": "none", "formation_energy_with_spin_orbit_eV_per_atom": -1.36, "band_gap_with_spin_orbit_eV": 2.77, "least_direct_gap_with_spin_orbit_eV": 2.77, "dimensions_of_bonding": 3, "is_polar": false, "nearest_neighbours_Å": {"Ho–I": 3.0, "Ga–I": 3.19, "Rb–I": 3.64}, "neighbours": {"Rb": "9 I (3 at 3.64, 3 at 4.08 and 3 at 4.35 Å) [3 more I at 5.07 Å]", "Ho": "6 I at 3.00 Å [HoI₆ octahedron]", "Ga": "6 I at 3.19 Å [GaI₆ octahedron, angles 83 to 97°]", "I": "1 Ho at 3.00 Å, 1 Ga at 3.19 Å and 3 Rb (1 at 3.64, 1 at 4.08 and 1 at 4.35 Å)"}, "lowest_mixture_of_other_formulas": [{"formula": "Rb2HoI5", "space_group": "Pnma", "share_of_atoms": 0.6, "formation_energy_eV_per_atom": -1.681, "structure_is_by_analogy": true}, {"formula": "RbGaI3", "space_group": "P2_1/c", "share_of_atoms": 0.25, "formation_energy_eV_per_atom": -1.062, "structure_is_from": "Alexandria"}, {"formula": "HoI3", "space_group": "R-3", "share_of_atoms": 0.1, "formation_energy_eV_per_atom": -1.611, "structure_is_by_analogy": true}, {"formula": "Ga", "share_of_atoms": 0.05}], "energy_above_that_mixture_meV_per_atom": 57}, "structure": {"cell": {"a": 8.704, "c": 19.819}, "sites": [["Rb", "6c", 0, 0, 0.249], ["Ho", "3a", 0, 0, 0], ["Ga", "3b", 0, 0, 0.5], ["I", "18f", 0.0194, 0.4271, 0.752]], "relaxed_in": "r²SCAN+rVV10", "before_relaxation": {"source": "a calculated one from the Alexandria database", "space_group": "R3", "cell": {"a": 8.73, "c": 21.376}, "sites": [["Rb", "3a", 0, 0, 0], ["Rb", "3a", 0, 0, 0.493], ["Ho", "3a", 0, 0, 0.7173], ["Ga", "3a", 0, 0, 0.2208], ["I", "9b", 0.0144, 0.4276, 0.4633], ["I", "9b", 0.0944, 0.7394, 0.3003]]}}, "notes_on_the_results": {"notes": ["The crystal's relaxation moved far from the starting structure.", "The crystal's relaxation began in space group R3 with 10 atoms in the primitive cell, and ended within 0.03 Å of the higher symmetry of space group R-3.", "Through its 6 I, Ho shares corners with 6 Ga. Through its 6 I, Ga shares corners with 6 Ho. That count leaves out Rb.", "The formation energy is relative to bcc Rb, hcp Ho (taken without spin, though weak 5d moments would lower that metal by about 20 meV per atom in r²SCAN with 4f frozen), α-Ga and solid I₂.", "No moments survive from a start with parallel spins.", "The band gap is direct, at the zone-boundary point k = (0.5, 0, 0.5). Here k is in the reciprocal axes of the conventional cell.", "In VASP's r²SCAN, the gap with spin–orbit coupling is 2.81 eV, against 2.93 eV without it. Its band edges weren't searched for again with spin–orbit coupling, so its gap with that may be too wide."], "on_the_method": {"known_error": "On compounds with a large volume per atom in our tests, it missed measured formation enthalpies by 0.06 eV per atom and volumes by 1.7% on average. Its competing phases and elements may have used any of our builds. Put on one zero, their energies agreed within 0.13 meV per atom in nine of ten, but about one magnetic run in fifty ended in another state."}}, "run_times": {"relaxation_and_ground_state": ["The learned potential PET-OMat, first guess at the structure, which DFT may not use (10 atoms): 11 s on 4 vCPUs (AMD EPYC).", "Our DFT code, r²SCAN+rVV10 single point (10 atoms, 3×3×3 k-mesh, spin-polarised): 11 s on 4 vCPUs (AMD EPYC).", "Our DFT code, r²SCAN+rVV10 relaxation, 3 runs (10 atoms): from 4 s (3×3×3 k-mesh, 2 steps) to 28 s (3×3×3 k-mesh, 10 steps) on 16 vCPUs, summing to 45 s.", "Our DFT code, r²SCAN+rVV10 single point with band energies, 2 runs (10 atoms, 3×3×3 k-mesh): 11 s (bands at 43 k-points) and 14 s (bands at 36 k-points) on 16 vCPUs (Intel Xeon)."]}}